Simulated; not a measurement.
{"formula": "In3TeBr7", "space_group": "Cm", "property": "one free layer's structure and bands, and the energy to peel it off the crystal", "method": {"name": "r²SCAN+rVV10, with HSE06 for the gap that is marked so", "program": "dft", "known_error": "In our tests its exfoliation energies lay within the wide scatter of measurements for three crystals and 35% under the one measurement for a fourth, the gaps of 11 monolayers were on average a fifth narrower than tunnelling spectra give on a substrate (which itself narrows them), and the ionisation energies of three dichalcogenides were within 0.15 eV of the usual values on a substrate, so that with the narrow gaps their affinities came out 0.4 to 0.6 eV too large, while wide-gap BN's ionisation energy was 1.5 eV too small. Those tests were all without HSE06."}, "notes": ["The layer is polar, so its ionisation energies and affinities are for its lower face and then its upper one, by the heights in its structure.", "The layer's other figures leave out spin–orbit coupling.", "The shortest contact between the crystal's layers is Te–Br.", "The layer was relaxed with about 14 Å of vacuum between its images, keeping its symmetry, and wasn't tested for distortions or unstable vibrations. Its cell is converged to about 0.3% by its stress, with any steps made between relaxations in fixed cells.", "The space group and the ground state are the bulk crystal's, as are the sizes of the errors in the later notes, though their warnings about the method hold for the layer too.", "The remaining notes are on the crystal's structure and ground state.", "The gap of a halide in r²SCAN+rVV10 is typically 25 to 35% too narrow, by our tests.", "With spin–orbit coupling a gap in r²SCAN+rVV10 is usually too narrow, so it needn't be nearer the real one than the gap without."], "caution": "Some of these results are doubtful; see the notes after them.", "values": {"exfoliation_energy_meV_per_Å2": 11.8, "exfoliation_energy_meV_per_atom": 58, "layer_band_gap_eV": 2.32, "layer_gap_is_direct": true, "layer_valence_top_at": "Γ", "layer_conduction_bottom_at": "Γ", "layer_band_gap_hse06_eV": 2.81, "layer_band_gap_with_spin_orbit_eV": 2.14, "layer_ionisation_energy_eV": [6.76, 6.94], "layer_electron_affinity_eV": [4.43, 4.61], "layer_step_in_vacuum_level_eV": 0.18, "layer_magnetic_order": "none", "layer_thickness_between_outermost_nuclei_Å": 3.42, "layer_strain_when_freed_percent": 0.0, "layer_spacing_in_the_crystal_Å": 6.37, "shortest_contact_between_layers_Å": 3.76}, "structure": {"free_layer": {"layer_group_in_its_standard_setting": "p3m1", "cell": {"a": 7.903, "b": 7.903, "gamma": 120.0}, "columns": ["element", "x", "y", "height_Å"], "atoms": [["In", 0.3181, 0.159, 0.091], ["In", 0.841, 0.159, 0.091], ["In", 0.841, 0.6819, 0.091], ["Te", 0.0, 0.0, -1.712], ["Br", 0.5044, 0.0088, -1.305], ["Br", 0.5044, 0.4956, -1.305], ["Br", 0.9912, 0.4956, -1.305], ["Br", 0.6667, 0.3333, 1.69], ["Br", 0.1611, 0.3222, 1.712], ["Br", 0.1611, 0.8389, 1.712], ["Br", 0.6778, 0.8389, 1.712]], "relaxed_in": "r²SCAN+rVV10"}, "bulk_crystal": {"cell": {"a": 13.692, "b": 7.902, "c": 9.307, "beta": 136.8}, "sites": [["In", "2a", 0, 0, 0], ["In", "4b", 0.2376, 0.2382, 0.9952], ["Te", "2a", 0.2975, 0, 0.2768], ["Br", "2a", 0.1926, 0, 0.74], ["Br", "2a", 0.7031, 0, 0.7457], ["Br", "2a", 0.7689, 0, 0.211], ["Br", "4b", 0.0163, 0.2446, 0.2192], ["Br", "4b", 0.45, 0.2595, 0.7417]], "relaxed_in": "r²SCAN+rVV10", "starting_structure": "a calculated one from the Alexandria database"}}, "ground_state": {"method": "r²SCAN+rVV10", "program": "dft", "energy_above_hull_meV_per_atom": 25, "magnetic_order": "none"}, "notes_on_the_results": {"notes": ["Where the edges lie is less sure than the gap, since other valleys may come close.", "In HSE06, by the DFT code, at the same positions and without spin–orbit coupling or a dipole correction, the layer's gap is 2.81 eV, direct or nearly so. The crystal's gap in HSE06 is 2.59 eV.", "In the DFT code's r²SCAN+rVV10, with no dipole correction, the layer's gap is 2.14 eV with spin–orbit coupling and 2.32 eV without."]}, "run_times": {"this_property": ["r²SCAN+rVV10 single point, 10 runs (11 atoms): from 18 s (9 k-points, cell with vacuum) to 35 s (45 k-points) on 4 vCPUs (Intel Xeon), summing to 4.6 min.", "r²SCAN+rVV10 relaxation in a fixed cell, 3 runs (11 atoms, 9 k-points, cell with vacuum): from 8 s to 13 s (both of those: 4 steps) on 16 vCPUs (Intel Xeon), summing to 34 s.", "r²SCAN+rVV10 single point with band energies, 2 runs (11 atoms, 9 k-points, bands at 37 k-points, cell with vacuum): 22 to 26 s each on 16 vCPUs (Intel Xeon).", "r²SCAN+rVV10 single point with band energies, 2 runs (11 atoms, 9 k-points, bands at 13 k-points, cell with vacuum): 36 s each on 4 vCPUs (Intel Xeon).", "HSE06 single point with band energies (11 atoms, 9 k-points, bands at 2 k-points, cell with vacuum): 26 s on 32 vCPUs (Intel Xeon).", "HSE06 single point with band energies (11 atoms, 3×3×3 k-mesh, bands at 1 k-point): 22 s on 16 vCPUs (Intel Xeon).", "r²SCAN+rVV10+SOC single point with band energies, 2 runs (11 atoms, 9 k-points, cell with vacuum): 22 s (bands at 6 k-points) and 34 s (with a search for the band edges over many further k-points) on 16 vCPUs (Intel Xeon).", "Together these used 80 vCPU-minutes."]}}